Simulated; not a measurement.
{"formula": "Ag2InBS4", "space_group": "I-4", "property": "lattice thermal conductivity", "of": {"temperature_K": 300}, "method": {"name": "the phonons' Boltzmann equation with three-phonon, four-phonon and isotope scattering, and wave-like tunnelling between branches, on forces from r²SCAN", "program": "The DFT code, phono3py 4.13 and FourPhonon 1.3, with our own scripts for the force constants", "known_error": "In our test of r²SCAN near 300 K on 7 crystals with such strongly damped phonons, it was typically a factor of 1.4 from the measured value, and mostly too low."}, "notes": ["The crystal is taken as perfectly ordered, and any mixing of its elements on one kind of site, as in a solid solution, would usually lower the conductivity, and greatly if their masses differ widely.", "The conductivity is a mean over directions, for the perfect lattice as it is at 0 K, whether or not that survives to this temperature.", "The force constants were fitted to the forces in 178 randomly displaced supercells, with Born charges found by perturbation theory with r²SCAN.", "The strongest bonds set the cubic forces' share, which says little of a loosely held atom.", "The carriers' medians are weighted by the heat that each mode carries, and that of the free path needn't be the product of the other two. These medians follow whichever modes still carry the heat, so more scattering can raise them.", "Branches are counted from the lowest at each wavevector.", "The phonons' mesh has 1,210 wavevectors, and a listed mode's share of the heat is that of all its equivalent wavevectors together. The modes nearest Γ also stand for the longer waves that the mesh misses, so their shares, and those of the lowest frequencies, depend on the mesh. The four-phonon rates are sampled at random, so the lifetime and share of a mode that is scattered mostly that way can be far off.", "Tunnelling between branches is in the conductivity, and is left out of the shares of the heat and of the medians.", "The grains' walls are taken to scatter every phonon. The values by axis within one grain have the bulk crystal's tunnelling.", "An element's sites are numbered in the order in which the structure lists them.", "Wavevectors q are in the reciprocal axes of the conventional cell.", "The remaining notes are on the crystal's structure and ground state.", "r²SCAN puts Cu's and Ag's filled d levels too high, so such a compound's gap is typically 0.6 to 1.1 eV too narrow, and can close."], "caution": "Some of these results are doubtful; see the notes after them.", "structure": {"cell": {"a": 5.657, "c": 10.108}, "sites": [["Ag", "2a", 0, 0, 0], ["Ag", "2c", 0, 0.5, 0.25], ["In", "2b", 0, 0, 0.5], ["B", "2d", 0, 0.5, 0.75], ["S", "8g", 0.1993, 0.2954, 0.6437]], "relaxed_in": "r²SCAN", "starting_structure": "a calculated one, made by putting other elements into a structure from the Materials Project or the Crystallography Open Database and relaxing it with the learned potential PET-OMat"}, "values": {"conductivity_W_per_m_K": 0.64, "conductivity_by_axis_W_per_m_K": {"a": 0.72, "b": 0.72, "c": 0.49}, "isotopically_pure_conductivity_W_per_m_K": 0.65, "conductivity_in_100_nm_grains_W_per_m_K": 0.59, "conductivity_by_axis_within_one_100_nm_grain_W_per_m_K": {"a": 0.66, "b": 0.66, "c": 0.46}, "frequency_below_which_heat_is_carried_in_100_nm_grains_cm-1": {"50%": 41, "90%": 165}, "percent_of_heat_by_the_lowest_three_branches_in_100_nm_grains": 53, "lattice_thermal_diffusivity_mm2_per_s": 0.36, "isochoric_heat_capacity_MJ_per_m3_K": 1.78, "heat_carriers": {"median_free_path_nm": 3.7, "median_speed_km_per_s": 1.3, "median_lifetime_ps": 3.5, "percent_of_heat_capacity_that_carries_half_the_heat": 2.6}, "frequency_below_which_heat_is_carried_cm-1": {"50%": 40, "90%": 163}, "percent_of_heat_by_frequency_cm-1": {"0 to 25": 21, "25 to 50": 47, "50 to 75": 13, "75 to 100": 4, "100 to 125": 3, "125 to 150": 0, "150 to 175": 4, "175 to 200": 1, "200 to 225": 1, "225 to 250": 1, "over 250": 4}, "percent_of_heat_by_branch": {"1": 18, "2": 20, "3": 16, "4": 7, "5": 16, "6": 4, "7 to 24": 19}, "modes_that_carry_the_most_heat": [{"branch": 3, "at": "q = (1/11, 0, 0)", "equivalent_wavevectors": 4, "frequency_cm-1": 24, "speed_km_per_s": 4.3, "lifetime_ps": 8.2, "percent_of_heat": 4.3}, {"branch": 5, "at": "q = (1/11, 1/11, 0)", "equivalent_wavevectors": 4, "frequency_cm-1": 35, "speed_km_per_s": 4.1, "lifetime_ps": 7.8, "percent_of_heat": 3.2}, {"branch": 2, "at": "q = (1/11, 0, 0)", "equivalent_wavevectors": 4, "frequency_cm-1": 12, "speed_km_per_s": 2.2, "lifetime_ps": 16, "percent_of_heat": 2.2}, {"branch": 5, "at": "q = (1/11, 0, 1/5)", "equivalent_wavevectors": 8, "frequency_cm-1": 39, "speed_km_per_s": 2.9, "lifetime_ps": 4.6, "percent_of_heat": 2.1}, {"branch": 1, "at": "q = (1/11, 0, 1/5)", "equivalent_wavevectors": 8, "frequency_cm-1": 14, "speed_km_per_s": 1.6, "lifetime_ps": 14, "percent_of_heat": 2.1}, {"branch": 3, "at": "q = (0, 0, 1/5)", "equivalent_wavevectors": 2, "frequency_cm-1": 27, "speed_km_per_s": 3.8, "lifetime_ps": 7.1, "percent_of_heat": 1.9}, {"branch": 5, "at": "q = (1/11, 1/11, 1/5)", "equivalent_wavevectors": 8, "frequency_cm-1": 46, "speed_km_per_s": 2.9, "lifetime_ps": 3.9, "percent_of_heat": 1.6}, {"branch": 5, "at": "q = (2/11, 0, 0)", "equivalent_wavevectors": 4, "frequency_cm-1": 45, "speed_km_per_s": 3.5, "lifetime_ps": 5.2, "percent_of_heat": 1.4}], "heat_capacity_weighted_anharmonic_linewidth_percent_of_frequency": 4.1, "cubic_forces_at_classical_thermal_displacements_percent_of_harmonic": 19, "four_phonon_percent_of_heat_carrying_phonons_scattering": 30, "tunnelling_percent_of_conductivity": 20}, "ground_state": {"method": "r²SCAN", "program": "dft", "energy_above_hull_meV_per_atom": 23, "magnetic_order": "none"}, "notes_on_the_results": {"notes": ["The conductivity would be 49% higher without four-phonon scattering, and 2% lower in the relaxation-time approximation.", "Our own correction for the longest sound waves, which phono3py's mesh samples poorly, gives 7% of the conductivity.", "Tunnelling isn't calculated again for the mean values without four-phonon scattering, with one isotope of each element and in grains, but is held at 0.13 W/(m K).", "By the fitted force constants, the lowest optical mode at Γ is 28 cm⁻¹, moving the atoms mostly perpendicular to c, with 78% of its kinetic energy on Ag (47% on Ag2 and 31% on Ag1) and 14% on S; and the lowest mode of the waves that double the cell, at q = (1/2, 0, 1/2), is 31 cm⁻¹, with 67% of its kinetic energy on Ag (39% on Ag2 and 28% on Ag1), 16% on S and 16% on In. Under 40 cm⁻¹ the fit can be off by tens of cm⁻¹, and can hide a weak instability.", "At 300 K its phonons are strongly damped. Heat then also shifts their frequencies, which is left out, and can change the value by a third or more.", "A separate calculation of its harmonic spectrum, by frozen waves, found no imaginary mode at its own wavevectors."]}, "run_times": {"this_property": ["Drawing of randomly displaced supercells: 2 s on 4 vCPUs (AMD EPYC).", "r²SCAN single point, 66 runs: from 7 s (40 atoms, 9 k-points) to 17 s (40 atoms, 12 k-points) on 16 vCPUs (AMD EPYC), summing to 12 min.", "r²SCAN single point, 116 runs: from 12 s (24 atoms, 12 k-points) to 36 s (40 atoms, 2×2×2 k-mesh) on 4 vCPUs (AMD EPYC), summing to 43 min.", "r²SCAN DFPT permittivity and Born charges with their ground state (8 atoms, 5×5×5 k-mesh, further k-points of its own for the field's response): 2.7 min on 4 vCPUs (AMD EPYC 7R43).", "phono3py and FourPhonon, phonon Boltzmann transport with three-phonon scattering and randomly sampled four-phonon processes, after a fit of force constants to given forces (8 atoms, 1,210 three-phonon q-points): 2.4 min on 16 vCPUs (Intel Xeon).", "Together these used 6.8 vCPU-hours."]}}